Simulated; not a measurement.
{"formula": "UTiO5", "space_group": "C2/c", "property": "spin–orbit splittings at the band edges", "method": {"name": "r²SCAN with spin–orbit coupling", "program": "dft", "known_error": "In our tests on 11 semiconductors with no atom heavier than tellurium, r²SCAN's split-off energies were typically 5% under the measured ones (in Carrier and Wei, arXiv:cond-mat/0403409), while its gaps are usually too narrow, and its spin splittings have had only one test against measurement (Sakano et al., arXiv:1205.3005)."}, "notes": ["The bands, and so the gap, were made self-consistent with spin–orbit coupling, with no atom moved.", "The crystal has an inversion, which with time reversal keeps every level twofold, so no band's spins are split.", "Coordinates of k are in the reciprocal axes of the conventional cell.", "The remaining notes are on the crystal's structure and ground state.", "Where empty 5f levels set the gap, that in r²SCAN can be far narrower than a hybrid functional's, and we haven't tested it against measurement.", "With spin–orbit coupling a gap in r²SCAN is usually too narrow, so it needn't be nearer the real one than the gap without."], "structure": {"cell": {"a": 8.607, "b": 6.317, "c": 7.375, "beta": 114.97}, "sites": [["U", "4e", 0, 0.4532, 0.25], ["Ti", "4a", 0, 0, 0], ["O", "4e", 0, 0.077, 0.25], ["O", "8f", 0.013, 0.2992, 0.9667], ["O", "8f", 0.2408, 0.4636, 0.3666]], "relaxed_in": "r²SCAN", "starting_structure": "a guess, made by putting other elements into another crystal's structure, and relaxing or resizing it with learned potentials"}, "values": {"r²SCAN_gap_without_the_coupling_eV": 2.13, "r²SCAN_gap_with_the_coupling_eV": 1.73, "valence_top_at": "zone-boundary point k = (1, 0, 0)", "conduction_bottom_at": "zone-boundary point k = (0.5, 0.5, 0)", "valence_spin_splitting_meV": 0, "valence_spin_splitting_coefficient_α_eV_Å": 0, "conduction_spin_splitting_meV": 0, "conduction_spin_splitting_coefficient_α_eV_Å": 0}, "ground_state": {"method": "r²SCAN", "program": "dft", "energy_above_hull_meV_per_atom": 0, "magnetic_order": "none"}, "notes_on_the_results": {"notes": ["Without the coupling, neither edge is a threefold level that lies clear of the other bands, so no split-off energy is given."]}, "run_times": {"this_property": ["r²SCAN+SOC single point with band energies (14 atoms, 63 k-points, with a search for the band edges over many further k-points): 23 s on 16 vCPUs (Intel Xeon)."]}}